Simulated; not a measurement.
{"property": "capture of carriers at a defect's level", "host": "α-Al₂O₃", "formula": "Al2O3", "space_group": "R-3c", "defect": "an interstitial W", "symbol": "W_i", "level": "(0/-1)", "series": ["Capture at the levels of W_i in α-Al₂O₃", "Capture at the (0/-1) level of W_i in α-Al₂O₃, alone and with a neighbouring defect", "Capture at the (0/-1) level of interstitials in α-Al₂O₃", "Capture at the (0/-1) level of interstitial W, in several hosts"], "method": "Every value is calculated by DFT, and not measured, in our plane-wave PAW DFT code. Each is under its method's name: the screened hybrid HSE06; DD-r²SCAN, which is r²SCAN with a share of 1/ε∞ = 0.322 of unscreened exact exchange; the middle-range hybrid HISS; or plain r²SCAN, whose gap is too narrow. The cell has 190 sites, on r²SCAN's lattice, with one mean-value k-point and smooth cutoffs centred on 510 eV (HSE06 and HISS) and 540 eV (DD-r²SCAN and r²SCAN). Each charge's start came from a search of many sites, shapes and spins in r²SCAN and HSE06. HSE06 relaxed those starts. To find two states that a downhill path joins, one charge's structure is then given the other charge and relaxed. Each method relaxed both states at those spins, and followed each along the line through the minima, with closed shells kept unpolarised. Lower electronic states were searched for at both minima's structures, and not at the other points. The points take a looser SCF tolerance than the default, which moved a test's energy by under 0.2 meV. Where the carrier leaves its orbital on the defect, the difference of the two curves is extended as a straight line. Levels have Kumagai and Oba's correction (Phys. Rev. B 89, 195205), and count from that method's own band edges. The ions beyond the cell are added, as a second vibration that a point charge displaces, to the relaxation energies, Huang–Rhys factors, light, barriers and cross-sections. Cross-sections follow Alkauskas, Yan and Van de Walle (Phys. Rev. B 90, 075202), on each method's anharmonic curves. All take HSE06's electron–phonon coupling with the bands within 26 meV of the edge, uncorrected for the cell's charge, and a point charge's Sommerfeld factor at HSE06's harmonic mean mass. That analysis is by our own code. There is no spin–orbit coupling, dispersion term, vibrational entropy or narrowing of the gap by vibrations.", "lab_check": {"result": "This kind missed most of the marks that were set before it was compared with measurements. Only its levels passed. The figures are HSE06's, mostly for Si, Ge and GaN, and no gate oxide or silicon nitride was checked.", "levels": "Passed in HSE06 and DD-r²SCAN, and missed in the other two. 55 of 57 were found, and missed by 0.13 eV on average (10% of the gap), and by up to 0.67. DD-r²SCAN's missed by 0.13, HISS's by 0.18 and r²SCAN's by 0.28. Differences within a host missed by 0.14 eV, which is 90% of their mean size, though those over 0.2 eV had the right sign in 93% of pairs. The only three in oxides (Ga₂O₃ and ZnO) were all about 0.4 eV too shallow (34 to 71% of their depth). HSE06's gaps of GaN and AlN are 8% too narrow, and the other hybrids' 5 to 16% too wide. Oxides' gaps may be further off.", "relaxation_energies": "Missed. 20 were too large by 0.17 eV on average (53% of the measured mean), as an offset and not a factor, and the other hybrids' were larger still. In GaN about 0.07 eV of that comes from how the measured ones are defined. Changes within a host were good to 28%, and those over 0.1 eV had the right sign in 96% of pairs. Ten phonon energies were 37% too low, largely as they leave out the ions beyond the cell.", "light": "Missed. All 16 energies were too low, by 0.45 eV on average (17%; DD-r²SCAN's missed by 12% and HISS's by 11%) and by up to 1.3 in ZnO, though changes over 0.2 eV within a host all had the right sign. Ten widths in GaN were within 11% on average, but their order was unreliable.", "cross_sections": "Missed badly. 30 of 44 got a value. The 16 that release under three times their relaxation energy were off by a median factor of 10, and by up to 10⁵. The other 14 were off by a median factor of about 6,000, and by up to 10¹⁰ or more, nearly all too low, as were all 7 at attractive centres.", "barriers": "Missed. The cross-sections' own had a value for only 11, which missed by 0.02 eV on average, or as much as their size. Of the 16 classical barriers on the curves, 8 were under 0.1 eV, and the rest were 0.12 to 2.3 eV. So a high barrier or a small cross-section here doesn't show that the real capture is slow."}, "known_error": "A random sample, of 69 levels of 25 defects, was repeated in HSE06 in a cell about twice as large, at one k-point. In gaps over 2 eV the levels moved by 0.3% of the gap on average, the relaxation energies by 1.5% of their mean and the barriers by 5% of theirs. In narrower gaps those were 1.3%, 7% and 27%, the last mostly in a few cases. Cross-sections typically moved under twofold, but at worst by over 10⁵ (in Ge). By the later, fuller set of those repeats, about one in nine distances between the minima, and one in seven Huang–Rhys factors, moved by 10% or more. Searching 26 crossings in all coordinates changed their barriers by about 20% of their mean, and lowered 5 by over 0.1 eV. In a small cell, VASP's HSE06 repeated 172 sums of the two relaxation energies to 0.3% of their mean in the wider gaps, and to 0.5% in the narrower. In one more it ended in another electronic state, and was 55% higher. A barrier that rests on an extended curve is rough. Searching 47 defects again, with three times the random moves, found a state that was over 0.1 eV lower at 5 of their 154 stable charges (3%), all in oxides.", "definitions": "Q is the mass-weighted distance along the straight line from the higher charge's minimum (x = 0) to the lower's (x = 1). A charge's relaxation energy is its energy at the other's structure above its own minimum. Its phonon energy is from the cell's curvature along Q about that minimum, and its Huang–Rhys factor counts the phonons in its relaxation. A barrier on the curves is the least classical energy at which the two states meet, with the carrier at its band's edge. Tunnelling or a crossing off the line can make a real activation energy far lower, and a repulsive centre's field adds to it. Marcus's is (released − λ)²/4λ, for the mean relaxation energy λ, where the two are within twofold. A capture is inverted if it releases more than the final charge's relaxation energy. Light's energies are vertical ones, between the level and that band's edge. They're given where they lie in the gap and both charges keep the carrier on the defect, and don't show that it glows. A width is at half height, for a Gaussian. It takes one vibration along the line for all those in the cell, and so is narrower than they would give wherever soft and stiff ones both take part. A cross-section is for direct capture by many phonons alone, into one final structure, and is the coefficient over √(3kT/m), with the density-of-states mass. It leaves out capture through excited or hydrogen-like states, other vibrations, Auger capture and light, so a real one can be far larger. The carrier is taken to be in its band, though many oxides trap holes by themselves. A host's atom between the sites, with an empty site beside it, has sometimes just swung aside by about 1 Å, with its bonds whole. A small v is a vacancy.", "notes_with_values_in_HSE06_unless_they_name_another_method": ["Some of these results are doubtful; see the notes after them."], "band_gap_eV": {"HSE06": 8.11, "DD-r²SCAN": 10.15, "HISS": 9.45, "r²SCAN": 7.15}, "level_above_valence_band_eV": {"HSE06": 7.38, "DD-r²SCAN": 8.52, "HISS": 8.14, "r²SCAN": 6.55}, "distance_between_the_minima_u½Å": {"HSE06": 7.66, "DD-r²SCAN": 7.9, "HISS": 7.86, "r²SCAN": 7.64}, "longest_move_of_an_atom_Å": {"HSE06": 1.29, "DD-r²SCAN": 1.32, "HISS": 1.31, "r²SCAN": 1.27}, "part_of_each_relaxation_energy_from_ions_beyond_the_cell_eV": 0.39, "states": [{"charge": 0, "net_spin_μB": 0, "structure_in_HSE06": "One W lies between the sites, with 6 O at 2.19 Å and 6 Al at 2.24 to 2.82 Å. Only an atom's twelve nearest neighbours are counted, and others may be as near as the last.", "relaxation_energy_eV": {"HSE06": 3.07, "DD-r²SCAN": 3.27, "HISS": 3.19, "r²SCAN": 3.0}, "phonon_energy_meV": {"HSE06": 43, "DD-r²SCAN": 44, "HISS": 44, "r²SCAN": 42}, "Huang_Rhys_factor": {"HSE06": 66.0, "DD-r²SCAN": 69.0, "HISS": 67.0, "r²SCAN": 65.0}}, {"charge": -1, "net_spin_μB": 1, "structure_in_HSE06": "One O lies between the sites, with 4 Al at 1.77 to 1.88 Å and 2 O at 2.10 to 2.24 Å. One W lies between the sites, with 5 O at 2.12 to 2.25 Å and 4 Al at 2.32 to 2.58 Å. A 4-fold site of O is empty, 1.37 Å from the O and 1.81 Å from the W. Those two atoms are 2.94 Å apart. Of the host's other atoms, these have drawn apart: Al–O from 1.86 to 2.45 Å and O–Al from 1.97 to 2.58 Å.", "relaxation_is_a_rough_one_from_an_extended_curve_in": "HSE06, DD-r²SCAN, HISS and r²SCAN", "relaxation_energy_eV": {"HSE06": 2.71, "DD-r²SCAN": 3.04, "HISS": 3.11, "r²SCAN": 2.44}, "phonon_energy_meV": {"HSE06": 53, "DD-r²SCAN": 55, "HISS": 55, "r²SCAN": 52}, "Huang_Rhys_factor": {"HSE06": 47.0, "DD-r²SCAN": 52.0, "HISS": 53.0, "r²SCAN": 43.0}}], "electron_capture": {"reaction": "W_i(0) + e⁻ → W_i(-1)", "centre": "neutral", "energy_released_eV": {"HSE06": 0.73, "DD-r²SCAN": 1.63, "HISS": 1.3, "r²SCAN": 0.6}, "barrier_rests_on_an_extended_curve_in": "HSE06, DD-r²SCAN, HISS and r²SCAN", "Marcus's_barrier_eV": {"HSE06": 0.4, "DD-r²SCAN": 0.19, "HISS": 0.27, "r²SCAN": 0.41}, "absorbed_light_that_frees_the_carrier_eV": {"HSE06": 3.8, "DD-r²SCAN": 4.9, "HISS": 4.5, "r²SCAN": 3.6}, "direct_multiphonon_cross_section_at_300_K_cm²": {"HSE06": "under 1e-24", "DD-r²SCAN": 1.8e-20, "HISS": "under 1e-24", "r²SCAN": "under 1e-24"}, "in_HSE06": {"coupling_eV_per_u½Å": 0.049, "coupling_taken_at": "W_i(-1)", "Sommerfeld_factor_at_300_K": 1.0}}, "hole_capture": {"reaction": "W_i(-1) + h⁺ → W_i(0)", "centre": "attractive", "energy_released_eV": {"HSE06": 7.38, "DD-r²SCAN": 8.52, "HISS": 8.14, "r²SCAN": 6.55}, "barrier_on_the_curves_eV": {"HSE06": "over 2.5", "DD-r²SCAN": "over 2.5", "HISS": "over 2.5", "r²SCAN": "over 2.5"}, "Marcus's_barrier_eV": {"HSE06": 1.75, "DD-r²SCAN": 2.28, "HISS": 1.98, "r²SCAN": 1.35}, "emitted_light_eV": {"HSE06": 4.31, "DD-r²SCAN": 5.25, "HISS": 4.95, "r²SCAN": 3.55}, "its_width_at_0_K_eV": {"HSE06": 0.52, "DD-r²SCAN": 0.51, "HISS": 0.51, "r²SCAN": 0.52}, "doubts_on_the_cross_section": "The coupling along the line is very weak, as it is where symmetry forbids it, so other vibrations, or a band just past the edge, may carry the capture. An attractive centre often captures much faster through its hydrogen-like states.", "direct_multiphonon_cross_section_at_300_K_cm²": {"HSE06": "under 1e-24", "DD-r²SCAN": "under 1e-24", "HISS": "under 1e-24", "r²SCAN": "under 1e-24"}, "in_HSE06": {"coupling_eV_per_u½Å": 0.0022, "coupling_taken_at": "W_i(-1)", "Sommerfeld_factor_at_300_K": 15.0}}, "agreement_between_methods": {"the_level_lies": {"in the gap's upper half": "HSE06, DD-r²SCAN, HISS and r²SCAN"}, "the_lower_barrier_on_the_curves_is": {"the electron's": "HSE06, DD-r²SCAN, HISS and r²SCAN"}, "the_electron's_capture_is": {"not inverted": "HSE06, DD-r²SCAN, HISS and r²SCAN"}, "the_hole's_capture_is": {"inverted": "HSE06, DD-r²SCAN, HISS and r²SCAN"}, "range_of_λ_among_the_hybrids_as_percent_of_its_mean": 9}, "atoms_in_HSE06": {"orbital_that_takes_the_carrier": "By Löwdin's projections at x = 0.5 and one k-point, which can make like atoms differ, it has 35% on W1 (mostly d), 14% on O1 (mostly p), 10% on Al3 (mostly p) and 8% on Al4 (mostly p), and 3% on the half of the atoms that is furthest from the defect.", "bonds_and_near_distances_that_change_most_Å_from_0_to_-1": ["O1–Al5 3.378 → 1.876", "Al3–O1 1.938 → 3.134", "O1–W1 2.191 → 2.938", "O2–Al4 1.938 → 2.580", "O8–Al4 1.978 → 2.430", "Al4–O7 2.015 → 2.409"], "columns": "atom | place at x = 0, in Å from the defect's middle | move to x = 1, in Å | moments at x = 0 and 1, in μB | Bader charges likewise", "nearest_atoms": ["W1 | 0.00 0.00 0.00 | 0.11 -0.14 -0.01 | 0.00 0.71 | -0.03 -0.62", "O1 | 1.04 -1.58 -1.11 | -0.44 -0.40 -1.14 | 0.00 0.01 | -1.69 -1.77", "O2 | -0.85 -1.69 1.11 | -0.10 0.29 0.25 | 0.00 0.03 | -1.69 -1.64", "O3 | 1.89 0.11 1.11 | -0.04 0.07 0.06 | 0.00 0.04 | -1.69 -1.67", "O4 | -1.04 1.58 1.11 | 0.07 -0.12 0.04 | 0.00 0.01 | -1.69 -1.68", "O5 | 0.85 1.69 -1.11 | -0.03 -0.07 0.13 | 0.00 0.03 | -1.69 -1.65", "O6 | -1.89 -0.11 -1.11 | 0.09 0.00 0.07 | 0.00 0.03 | -1.69 -1.66", "Al1 | 0.00 0.00 2.24 | -0.11 0.03 0.06 | 0.00 0.02 | 2.50 2.54", "Al2 | 0.00 0.00 -2.24 | -0.01 -0.25 -0.08 | 0.00 0.02 | 2.50 2.48", "Al3 | 2.42 -1.43 0.24 | -0.09 0.01 0.06 | 0.00 0.01 | 2.59 2.47", "Al4 | -0.03 -2.81 -0.24 | 0.12 0.23 -0.43 | 0.00 0.00 | 2.59 2.42", "O7 | 1.46 -2.78 1.11 | 0.06 0.00 0.13 | 0.00 0.00 | -1.73 -1.74", "O8 | -0.73 -4.09 1.09 | -0.03 0.10 0.02 | 0.00 0.00 | -1.72 -1.72", "Al5 | 0.00 -2.77 -4.10 | 0.12 0.07 0.18 | 0.00 0.00 | 2.59 2.59"]}, "curves_in_HSE06": {"columns": "x | Q in u½Å | the cell's energy in eV above its own minimum, of W_i(0) | of W_i(-1). Brackets mark a point that the curve leaves out, as one charge's electrons are changing their state there or before it, and a dash one that wasn't obtained.", "points": ["-0.36 | -2.77 | 2.643 | (3.710)", "-0.28 | -2.16 | 1.439 | (2.526)", "-0.20 | -1.53 | 0.637 | (1.737)", "-0.12 | -0.92 | 0.207 | (1.312)", "0.00 | 0.00 | 0.000 | (1.096)", "0.10 | 0.77 | 0.104 | (1.165)", "0.20 | 1.53 | 0.361 | (1.330)", "0.30 | 2.30 | 0.709 | (1.442)", "0.40 | 3.06 | 1.103 | 1.403", "0.50 | 3.83 | 1.504 | 1.270", "0.60 | 4.60 | 1.867 | 1.080", "0.70 | 5.36 | 2.150 | 0.789", "0.80 | 6.13 | 2.340 | 0.435", "0.90 | 6.89 | 2.477 | 0.133", "1.00 | 7.66 | 2.673 | 0.000", "1.11 | 8.49 | 3.196 | 0.246", "1.16 | 8.91 | 3.716 | 0.641", "1.23 | 9.40 | 4.669 | 1.460", "1.28 | 9.83 | 5.998 | 2.673"]}, "host_crystal": {"primitive_cell_Å": ["-4.7596 0.0000 0.0000", "2.3798 -4.1219 0.0000", "-2.3798 1.3740 4.3321"], "supercell_matrix": [[-2, -3, -1], [0, 2, -1], [3, 0, -1]], "nearest_image_Å": 12.7, "means_over_directions_in_r²SCAN": {"optical_permittivity": 3.1, "static_permittivity": 10.1, "mean_longitudinal_optical_phonon_meV": 108}, "masses_of_one_band_and_valley_in_HSE06": {"electron": {"density_of_states": 0.38, "harmonic_mean": 0.38}, "hole": {"density_of_states": 2.1, "harmonic_mean": 0.9}}}, "notes_on_the_results": {"notes_with_values_in_HSE06_unless_they_name_another_method": ["At the other charge's structure W_i(0) has a lower electronic state than the one whose values are given: by 0.34 eV in HSE06 (net spin 2 μB), 0.56 eV in DD-r²SCAN (net spin 2 μB), 0.41 eV in HISS (net spin 2 μB) and 0.41 eV in r²SCAN (net spin 2 μB).", "W_i(-1) is never the lowest charge (a negative U), by at least 0.27 eV: 0 and -2 are equal at 7.12 eV from the valence band's edge.", "In HSE06, DD-r²SCAN, HISS and r²SCAN an atom moves by over 0.6 Å, so one straight vibration describes the change only roughly."]}, "run_times": ["HSE06 relaxation and search for lower electronic states in our DFT code, 3 runs (191 atoms): 25 to 28 s each on one H100.", "HSE06 in our DFT code: both charges' relaxations, the points of both curves, and the searches for lower electronic states (191 atoms): 197 s on one H100.", "HSE06 relaxation of the perfect supercell, and band edges in the primitive cell, in our DFT code (190 atoms): 22 s on one H200.", "HSE06 electron–phonon couplings with the band edges in our DFT code (191 atoms): 79 s on one H100.", "DD-r²SCAN in our DFT code: both charges' relaxations, the points of both curves, and the searches for lower electronic states (191 atoms): 289 s on one H100.", "DD-r²SCAN relaxation of the perfect supercell, and band edges in the primitive cell, in our DFT code (190 atoms): 14 s on one H200.", "HISS in our DFT code: both charges' relaxations, the points of both curves, and the searches for lower electronic states (191 atoms): 263 s on one H100.", "HISS relaxation of the perfect supercell, and band edges in the primitive cell, in our DFT code (190 atoms): 28 s on one H200.", "r²SCAN in our DFT code: both charges' relaxations, the points of both curves, and the searches for lower electronic states (191 atoms): 984 s on 32 vCPUs (AMD EPYC 9755).", "r²SCAN relaxation of the perfect supercell, and band edges in the primitive cell, in our DFT code (190 atoms): 12 s on 32 vCPUs (AMD EPYC)."]}